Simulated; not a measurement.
{"formula": "Sr2GeSe2S2", "space_group": "Ama2", "property": "surface energy and band edges", "of": {"face": "(0 1 1)", "terminations": ["Ge, with S at 0.37 Å beneath it as cut", "Sr, with 2 Se at 1.17 Å beneath it as cut"]}, "method": {"name": "r²SCAN+rVV10 on a slab", "program": "dft"}, "notes": ["The cut breaks 6.3 Sr–Se (3.38 to 3.40 Å), 4.8 Sr–S (2.87 to 3.25 Å) and 1.6 Ge–S (2.23 Å) bonds per nm², for the two new faces together.", "The slab's two sides differ, so its energy and stress are their means, and any pair of numbers is in the order of the terminations.", "The slab is bare and stoichiometric. A learned potential (PET-OMat) chose its cut.", "The remaining notes are on the crystal's structure and ground state.", "The gap in r²SCAN+rVV10 is typically 20 to 30% too narrow, by our tests."], "caution": "Some of these results are doubtful; see the notes after them.", "structure": {"cell": {"a": 10.034, "b": 10.278, "c": 7.245}, "sites": [["Sr", "4a", 0, 0, 0], ["Sr", "4b", 0.25, 0.1815, 0.4553], ["Ge", "4b", 0.25, 0.2818, 0.9604], ["Se", "8c", 0.0583, 0.2917, 0.1479], ["S", "4b", 0.25, 0.0867, 0.8275], ["S", "4b", 0.25, 0.4295, 0.7341]], "relaxed_in": "r²SCAN+rVV10", "starting_structure": "a calculated one, made by putting other elements into a structure from the Materials Project or the Crystallography Open Database and relaxing it with the learned potential PET-OMat", "slab": {"atoms": 42, "thickness_A": 17.8, "surface_cell": {"a": 6.29, "b": 10.03, "gamma": 90.0}}}, "values": {"mean_surface_energy_J_per_m2": null, "ionisation_energy_eV": null, "electron_affinity_eV": null}, "ground_state": {"method": "r²SCAN+rVV10", "program": "dft", "energy_above_hull_meV_per_atom": 0, "magnetic_order": "none"}, "notes_on_the_results": {"notes": ["As cut, the slab has an electric field inside, from a polar cut or from charge that passes between its sides, and it wasn't relaxed. Another termination of this face needn't have one. Such a field tilts a slab's levels, and makes its energy depend on its thickness. So its figures are unreliable, and none is given as a value."], "on_the_method": {"known_error": "None applies, since it gives no value."}}, "run_times": {"this_property": ["The learned potential PET-OMat, first guess at the structure, which DFT may not use (14 atoms): 10 s on 4 vCPUs (AMD EPYC).", "The learned potential PET-OMat, screening and relaxations of candidate slabs, 4 runs (at most 128 atoms): from 62 s (1 face) to 4.1 min (13 faces) on 16 vCPUs, summing to 8.1 min.", "r²SCAN+rVV10 relaxation in a fixed cell, 8 runs (6 k-points, cell with vacuum): from 29 s (28 atoms, 5 steps) to 98 s (84 atoms, 5 steps) on 16 vCPUs (AMD EPYC), summing to 7.1 min.", "r²SCAN+rVV10 single point, 10 runs (cell with vacuum): from 16 s (28 atoms, 6 k-points) to 55 s (84 atoms, 6 k-points) on 16 vCPUs (AMD EPYC), summing to 5.2 min.", "r²SCAN+rVV10 single point, 8 runs: from 15 s (14 atoms, 30 k-points) to 56 s (28 atoms, 6 k-points, cell with vacuum) on 4 vCPUs, summing to 4.8 min.", "r²SCAN+rVV10 single point with band energies, 4 runs (6 k-points, cell with vacuum): from 49 s (42 atoms, bands at 17 k-points) to 3.0 min (84 atoms, bands at 14 k-points) on 16 vCPUs (AMD EPYC), summing to 7.7 min.", "r²SCAN+rVV10 single point with band energies, 2 runs (14 atoms, bands at 1 k-point): 16 s (18 k-points) and 19 s (32 k-points) on 4 vCPUs (AMD EPYC).", "HSE06 single point with band energies (14 atoms, 32 k-points, bands at 1 k-point): 45 s on 16 vCPUs (AMD EPYC).", "HSE06 single point, 4 runs (cell with vacuum): from 57 s (28 atoms, 4 k-points) to 2.2 min (56 atoms, 4 k-points) on 16 vCPUs (AMD EPYC), summing to 5.2 min.", "Together these used 9.4 vCPU-hours.", "These runs were for 6 cuts of its faces together."]}}